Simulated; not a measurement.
{"material": "amorphous Sc₀.₉Zn₀.₁O₁.₄₅ on GaN", "family": "amorphous insulators on GaN and silicon carbide", "design": {"channel": "GaN", "host": "Sc", "guest": "Zn", "share": 0.1, "nitrogen": 0}, "what": "one periodic stack of amorphous Sc₀.₉Zn₀.₁O₁.₄₅ and GaN(0001), with two interfaces", "formula": "Ga120Sc42Zn5H18N120O77", "method": "Quenched from the melt with the learned potential PET-MAD, and partly relaxed in r²SCAN with the channel's inner planes held. The barriers use this stack's line-up, HSE06 edges for the channel, and dielectric-dependent PBE0 edges for the vibrating glass. The channel is two mirrored halves, whose backs are capped with hydrogen and face each other across a gap.", "check_against_measurements": {"summary": "Barriers for holes were compared with 18 photoemission values from three groups, mostly of simple oxides on GaN. A change of insulator within one group's values was 0.63 eV off, against 1.03 eV for predicting no change, but among the metal oxides alone it was hardly better than predicting no change. Barriers for electrons failed the same check (1.6 eV off, no better than no change), and oxynitrides, the interface's own dipole and the other properties are unchecked.", "properties": {"barrier for holes": {"bar": "missed, with an error in a change of 0.63 eV, where 0.5 was allowed and predicting no change gives 1.03", "least_change_taken_as_resolved": "0.65 eV"}}, "failed": {"barrier for electrons": "an error in a change of 1.63 eV, against a bar of 0.50 and 1.60 for predicting no change"}}, "known_limit": "Against 12 measured cases on GaN and SiC, ten of this method's conduction edges were within about 0.8 eV, as often high as low. MgO's was about 3 eV too low, and that of an oxide of Al and Ti 1.5 eV too high. So a change in the barrier for electrons between insulators was no better than predicting none.", "caveats": ["By our own rule, a cell is partly crystallised if its cations' strongest Bragg peak is over half a perfect crystal's. Glassy ones have 0.15 to 0.4 of it, and some lie between.", "The hybrid's gaps of these glasses can miss those of real films by about 2 eV either way. Silica's is 9.9 eV against a measured 8.9 (Afanas'ev and Stesmans, 2000), and MgO's barriers on GaN are 2.3 eV for holes and 0.1 for electrons, against a measured 1.2 and 2.8 (Supardan and colleagues, 2019)."], "quench_ps": 13.8, "partly_crystallised": false, "strongest_bragg_peak_of_the_cations": 0.38, "barriers_ev": {"electrons": 1.932, "holes": 0.682}, "r2scan_gap_at_one_k_point_ev": 2.244, "largest_force_left_ev_angstrom": 0.146, "structure_from_learned_potential": {"lattice_angstrom": [[9.567, 5.524, 0.0], [-9.567, 5.524, 0.0], [0.0, 0.0, 47.34]], "sites_fractional": [["Ga", 0.0082, 0.5041, 0.5923], ["Ga", 0.1742, 0.8376, 0.5942], ["Ga", 0.0061, 0.003, 0.5926], ["Ga", 0.1733, 0.339, 0.5927], ["Ga", 0.3391, 0.6692, 0.5921], ["Ga", 0.341, 0.1694, 0.5928], ["Ga", 0.5067, 0.5051, 0.5922], ["Ga", 0.6749, 0.8378, 0.5921], ["Ga", 0.5068, 0.0048, 0.593], ["Ga", 0.6745, 0.3372, 0.591], ["Ga", 0.8415, 0.6726, 0.5921], ["Ga", 0.8412, 0.1701, 0.5921], ["N", 0.1735, 0.6722, 0.5792], ["N", 0.3391, 0.0023, 0.5795], ["N", 0.1733, 0.1705, 0.5797], ["N", 0.3396, 0.5034, 0.5787], ["N", 0.5065, 0.8374, 0.5795], ["N", 0.5058, 0.337, 0.5791], ["N", 0.6738, 0.6706, 0.5788], ["N", 0.8407, 0.0036, 0.5787], ["N", 0.673, 0.1691, 0.5788], ["N", 0.8412, 0.5055, 0.5788], ["N", 0.0088, 0.838, 0.5793], ["N", 0.0063, 0.337, 0.5789], ["Ga", 0.1675, 0.6678, 0.538], ["Ga", 0.3338, 0.9999, 0.5381], ["Ga", 0.1675, 0.1672, 0.5381], ["Ga", 0.3339, 0.5003, 0.5377], ["Ga", 0.5008, 0.834, 0.538], ["Ga", 0.5003, 0.3337, 0.5378], ["Ga", 0.6675, 0.6671, 0.5377], ["Ga", 0.8343, 0.0004, 0.5377], ["Ga", 0.6673, 0.1665, 0.5377], ["Ga", 0.8346, 0.501, 0.5377], ["Ga", 0.0015, 0.8341, 0.538], ["Ga", 0.0008, 0.3338, 0.5378], ["N", 0.0, 0.5, 0.5243], ["N", 0.1667, 0.8333, 0.5243], ["N", 0.0, 0.0, 0.5243], ["N", 0.1667, 0.3333, 0.5243], ["N", 0.3333, 0.6667, 0.5243], ["N", 0.3333, 0.1667, 0.5243], ["N", 0.5, 0.5, 0.5243], ["N", 0.6667, 0.8333, 0.5243], ["N", 0.5, 0.0, 0.5243], ["N", 0.6667, 0.3333, 0.5243], ["N", 0.8333, 0.6667, 0.5243], ["N", 0.8333, 0.1667, 0.5243], ["Ga", 0.0, 0.5, 0.483], ["Ga", 0.1667, 0.8333, 0.483], ["Ga", 0.0, 0.0, 0.483], ["Ga", 0.1667, 0.3333, 0.483], ["Ga", 0.3333, 0.6667, 0.483], ["Ga", 0.3333, 0.1667, 0.483], ["Ga", 0.5, 0.5, 0.483], ["Ga", 0.6667, 0.8333, 0.483], ["Ga", 0.5, 0.0, 0.483], ["Ga", 0.6667, 0.3333, 0.483], ["Ga", 0.8333, 0.6667, 0.483], ["Ga", 0.8333, 0.1667, 0.483], ["N", 0.1667, 0.6667, 0.4694], ["N", 0.3333, 1.0, 0.4694], ["N", 0.1667, 0.1667, 0.4694], ["N", 0.3333, 0.5, 0.4694], ["N", 0.5, 0.8333, 0.4694], ["N", 0.5, 0.3333, 0.4694], ["N", 0.6667, 0.6667, 0.4694], ["N", 0.8333, 1.0, 0.4694], ["N", 0.6667, 0.1667, 0.4694], ["N", 0.8333, 0.5, 0.4694], ["N", 0.0, 0.8333, 0.4694], ["N", 1.0, 0.3333, 0.4694], ["Ga", 0.1667, 0.6667, 0.4281], ["Ga", 0.3333, 1.0, 0.4281], ["Ga", 0.1667, 0.1667, 0.4281], ["Ga", 0.3333, 0.5, 0.4281], ["Ga", 0.5, 0.8333, 0.4281], ["Ga", 0.5, 0.3333, 0.4281], ["Ga", 0.6667, 0.6667, 0.4281], ["Ga", 0.8333, 1.0, 0.4281], ["Ga", 0.6667, 0.1667, 0.4281], ["Ga", 0.8333, 0.5, 0.4281], ["Ga", 0.0, 0.8333, 0.4281], ["Ga", 1.0, 0.3333, 0.4281], ["N", 0.0, 0.5, 0.4146], ["N", 0.1667, 0.8333, 0.4146], ["N", 0.0, 0.0, 0.4146], ["N", 0.1667, 0.3333, 0.4146], ["N", 0.3333, 0.6667, 0.4146], ["N", 0.3333, 0.1667, 0.4146], ["N", 0.5, 0.5, 0.4146], ["N", 0.6667, 0.8333, 0.4146], ["N", 0.5, 0.0, 0.4146], ["N", 0.6667, 0.3333, 0.4146], ["N", 0.8333, 0.6667, 0.4146], ["N", 0.8333, 0.1667, 0.4146], ["Ga", 0.0, 0.5, 0.3732], ["Ga", 0.1667, 0.8333, 0.3732], ["Ga", 0.0, 0.0, 0.3732], ["Ga", 0.1667, 0.3333, 0.3732], ["Ga", 0.3333, 0.6667, 0.3732], ["Ga", 0.3333, 0.1667, 0.3732], ["Ga", 0.5, 0.5, 0.3732], ["Ga", 0.6667, 0.8333, 0.3732], ["Ga", 0.5, 0.0, 0.3732], ["Ga", 0.6667, 0.3333, 0.3732], ["Ga", 0.8333, 0.6667, 0.3732], ["Ga", 0.8333, 0.1667, 0.3732], ["N", 0.1667, 0.6667, 0.3597], ["N", 0.3333, 1.0, 0.3597], ["N", 0.1667, 0.1667, 0.3597], ["N", 0.3333, 0.5, 0.3597], ["N", 0.5, 0.8333, 0.3597], ["N", 0.5, 0.3333, 0.3597], ["N", 0.6667, 0.6667, 0.3597], ["N", 0.8333, 1.0, 0.3597], ["N", 0.6667, 0.1667, 0.3597], ["N", 0.8333, 0.5, 0.3597], ["N", 0.0, 0.8333, 0.3597], ["N", 1.0, 0.3333, 0.3597], ["H", 0.3333, 1.0, 0.3382], ["H", 0.1667, 0.1667, 0.3382], ["H", 0.3333, 0.5, 0.3382], ["H", 0.5, 0.8333, 0.3382], ["H", 0.6667, 0.6667, 0.3382], ["H", 0.6667, 0.1667, 0.3382], ["H", 0.8333, 0.5, 0.3382], ["H", 0.0, 0.8333, 0.3382], ["H", 1.0, 0.3333, 0.3382], ["Ga", 0.0057, 0.5021, 0.9981], ["Ga", 0.1691, 0.8318, 0.9981], ["Ga", 0.9985, 0.9994, 0.9997], ["Ga", 0.1644, 0.3351, 0.9996], ["Ga", 0.3313, 0.6633, 0.9998], ["Ga", 0.3312, 0.1683, 0.0011], ["Ga", 0.4975, 0.4986, 0.9992], ["Ga", 0.6665, 0.8371, 0.0067], ["Ga", 0.4964, 0.0023, 0.9985], ["Ga", 0.6633, 0.3312, 0.9982], ["Ga", 0.8355, 0.6667, 0.0064], ["Ga", 0.8331, 0.1717, 0.9982], ["N", 0.1677, 0.668, 0.0138], ["N", 0.3303, 0.9997, 0.0135], ["N", 0.1637, 0.1669, 0.0139], ["N", 0.3337, 0.4992, 0.0139], ["N", 0.4983, 0.8349, 0.013], ["N", 0.5006, 0.335, 0.0138], ["N", 0.6675, 0.6684, 0.0132], ["N", 0.8328, 0.004, 0.0134], ["N", 0.6648, 0.1663, 0.0131], ["N", 0.8334, 0.498, 0.0122], ["N", 0.0024, 0.8331, 0.0133], ["N", 0.9977, 0.3342, 0.0137], ["Ga", 0.1664, 0.6667, 0.0545], ["Ga", 0.333, 0.9999, 0.0545], ["Ga", 0.167, 0.1677, 0.0548], ["Ga", 0.3327, 0.4993, 0.0547], ["Ga", 0.4975, 0.8338, 0.0552], ["Ga", 0.5002, 0.3331, 0.0547], ["Ga", 0.6652, 0.6652, 0.0562], ["Ga", 0.8354, 0.0032, 0.0553], ["Ga", 0.6665, 0.1664, 0.0541], ["Ga", 0.8336, 0.4971, 0.0548], ["Ga", 0.0029, 0.8353, 0.0552], ["Ga", 1.0, 0.3335, 0.0545], ["N", 0.0, 0.5, 0.0684], ["N", 0.1667, 0.8333, 0.0684], ["N", 0.0, 0.0, 0.0684], ["N", 0.1667, 0.3333, 0.0684], ["N", 0.3333, 0.6667, 0.0684], ["N", 0.3333, 0.1667, 0.0684], ["N", 0.5, 0.5, 0.0684], ["N", 0.6667, 0.8333, 0.0684], ["N", 0.5, 0.0, 0.0684], ["N", 0.6667, 0.3333, 0.0684], ["N", 0.8333, 0.6667, 0.0684], ["N", 0.8333, 0.1667, 0.0684], ["Ga", 0.0, 0.5, 0.1097], ["Ga", 0.1667, 0.8333, 0.1097], ["Ga", 0.0, 0.0, 0.1097], ["Ga", 0.1667, 0.3333, 0.1097], ["Ga", 0.3333, 0.6667, 0.1097], ["Ga", 0.3333, 0.1667, 0.1097], ["Ga", 0.5, 0.5, 0.1097], ["Ga", 0.6667, 0.8333, 0.1097], ["Ga", 0.5, 0.0, 0.1097], ["Ga", 0.6667, 0.3333, 0.1097], ["Ga", 0.8333, 0.6667, 0.1097], ["Ga", 0.8333, 0.1667, 0.1097], ["N", 0.1667, 0.6667, 0.1232], ["N", 0.3333, 1.0, 0.1232], ["N", 0.1667, 0.1667, 0.1232], ["N", 0.3333, 0.5, 0.1232], ["N", 0.5, 0.8333, 0.1232], ["N", 0.5, 0.3333, 0.1232], ["N", 0.6667, 0.6667, 0.1232], ["N", 0.8333, 1.0, 0.1232], ["N", 0.6667, 0.1667, 0.1232], ["N", 0.8333, 0.5, 0.1232], ["N", 0.0, 0.8333, 0.1232], ["N", 1.0, 0.3333, 0.1232], ["Ga", 0.1667, 0.6667, 0.1646], ["Ga", 0.3333, 1.0, 0.1646], ["Ga", 0.1667, 0.1667, 0.1646], ["Ga", 0.3333, 0.5, 0.1646], ["Ga", 0.5, 0.8333, 0.1646], ["Ga", 0.5, 0.3333, 0.1646], ["Ga", 0.6667, 0.6667, 0.1646], ["Ga", 0.8333, 1.0, 0.1646], ["Ga", 0.6667, 0.1667, 0.1646], ["Ga", 0.8333, 0.5, 0.1646], ["Ga", 0.0, 0.8333, 0.1646], ["Ga", 1.0, 0.3333, 0.1646], ["N", 0.0, 0.5, 0.1781], ["N", 0.1667, 0.8333, 0.1781], ["N", 0.0, 0.0, 0.1781], ["N", 0.1667, 0.3333, 0.1781], ["N", 0.3333, 0.6667, 0.1781], ["N", 0.3333, 0.1667, 0.1781], ["N", 0.5, 0.5, 0.1781], ["N", 0.6667, 0.8333, 0.1781], ["N", 0.5, 0.0, 0.1781], ["N", 0.6667, 0.3333, 0.1781], ["N", 0.8333, 0.6667, 0.1781], ["N", 0.8333, 0.1667, 0.1781], ["Ga", 0.0, 0.5, 0.2195], ["Ga", 0.1667, 0.8333, 0.2195], ["Ga", 0.0, 0.0, 0.2195], ["Ga", 0.1667, 0.3333, 0.2195], ["Ga", 0.3333, 0.6667, 0.2195], ["Ga", 0.3333, 0.1667, 0.2195], ["Ga", 0.5, 0.5, 0.2195], ["Ga", 0.6667, 0.8333, 0.2195], ["Ga", 0.5, 0.0, 0.2195], ["Ga", 0.6667, 0.3333, 0.2195], ["Ga", 0.8333, 0.6667, 0.2195], ["Ga", 0.8333, 0.1667, 0.2195], ["N", 0.1667, 0.6667, 0.233], ["N", 0.3333, 1.0, 0.233], ["N", 0.1667, 0.1667, 0.233], ["N", 0.3333, 0.5, 0.233], ["N", 0.5, 0.8333, 0.233], ["N", 0.5, 0.3333, 0.233], ["N", 0.6667, 0.6667, 0.233], ["N", 0.8333, 1.0, 0.233], ["N", 0.6667, 0.1667, 0.233], ["N", 0.8333, 0.5, 0.233], ["N", 0.0, 0.8333, 0.233], ["N", 1.0, 0.3333, 0.233], ["H", 0.3333, 1.0, 0.2545], ["H", 0.1667, 0.1667, 0.2545], ["H", 0.3333, 0.5, 0.2545], ["H", 0.5, 0.8333, 0.2545], ["H", 0.6667, 0.6667, 0.2545], ["H", 0.6667, 0.1667, 0.2545], ["H", 0.8333, 0.5, 0.2545], ["H", 0.0, 0.8333, 0.2545], ["H", 1.0, 0.3333, 0.2545], ["O", 0.7954, 0.5095, 0.7983], ["O", 0.8558, 0.3583, 0.6779], ["O", 0.5234, 0.6874, 0.6768], ["Sc", 0.6028, 0.0998, 0.8195], ["O", 0.7555, 0.3375, 0.7382], ["Sc", 0.0437, 0.0623, 0.7792], ["O", 0.0293, 0.0085, 0.7261], ["O", 0.8537, 0.6832, 0.6316], ["O", 0.1837, 0.8274, 0.9593], ["O", 0.3246, 0.6803, 0.8533], ["Sc", 0.3945, 0.0983, 0.7766], ["O", 0.0791, 0.5285, 0.9068], ["O", 0.9865, 0.9891, 0.9621], ["O", 0.3069, 0.1658, 0.8549], ["O", 0.6871, 0.3408, 0.63], ["Sc", 0.8612, 0.8222, 0.7335], ["O", 0.6832, 0.0083, 0.678], ["O", 0.1825, 0.3472, 0.6317], ["O", 0.5148, 0.0114, 0.6325], ["O", 0.266, 0.1785, 0.7835], ["O", 0.5632, 0.5204, 0.7613], ["O", 0.6078, 0.011, 0.9007], ["O", 0.0095, 0.003, 0.6321], ["Sc", 0.9635, 0.5356, 0.822], ["O", 0.8199, 0.5086, 0.8535], ["O", 0.3357, 0.6562, 0.9618], ["O", 0.6857, 0.8429, 0.6312], ["Sc", 0.3121, 0.003, 0.9365], ["Sc", 0.8478, 0.5086, 0.6532], ["Sc", 0.8642, 0.2628, 0.7663], ["Sc", 0.2253, 0.2379, 0.8878], ["Sc", 0.6972, 0.1797, 0.6549], ["O", 0.0173, 0.3786, 0.7305], ["Sc", 0.5767, 0.8398, 0.7071], ["O", 0.5618, 0.2397, 0.7995], ["Sc", 0.2101, 0.516, 0.8765], ["O", 0.3413, 0.6674, 0.6313], ["O", 0.1499, 0.3292, 0.9611], ["Sc", 0.2347, 0.086, 0.7194], ["Sc", 0.9906, 0.3428, 0.9351], ["O", 0.2337, 0.2786, 0.7258], ["Zn", 0.9121, 0.4772, 0.8845], ["O", 0.5945, 0.2245, 0.8553], ["O", 0.4904, 0.7535, 0.7981], ["Sc", 0.9925, 0.2724, 0.8322], ["Sc", 0.2009, 0.6745, 0.9366], ["Sc", 0.6495, 0.1609, 0.9379], ["Sc", 0.033, 0.2014, 0.7196], ["Sc", 0.2267, 0.5341, 0.7379], ["O", 0.1304, 0.7096, 0.8035], ["Sc", 0.4373, 0.8296, 0.8858], ["O", 0.5395, 0.988, 0.7321], ["O", 0.0128, 0.1768, 0.6766], ["O", 0.437, 0.9546, 0.791], ["Sc", 0.7211, 0.1733, 0.8776], ["O", 0.321, 0.1741, 0.9617], ["O", 0.9507, 0.1471, 0.7585], ["Sc", 0.1837, 0.1823, 0.6538], ["O", 0.0614, 0.1505, 0.8157], ["O", 0.1318, 0.6565, 0.7364], ["O", 0.1731, 0.0172, 0.6764], ["Sc", 0.5808, 0.9043, 0.7686], ["O", 0.491, 0.1785, 0.9139], ["O", 0.4862, 0.0136, 0.9601], ["Sc", 0.3481, 0.5106, 0.6589], ["O", 0.5104, 0.5044, 0.9609], ["O", 0.9518, 0.8541, 0.773], ["O", 0.0179, 0.5118, 0.6313], ["Sc", 0.2784, 0.2699, 0.8249], ["Sc", 0.062, 0.7528, 0.767], ["Sc", 0.371, 0.3568, 0.7574], ["O", 0.0089, 0.6615, 0.6786], ["O", 0.292, 0.4741, 0.7707], ["Sc", 0.3163, 0.8443, 0.7228], ["O", 0.0297, 0.452, 0.8526], ["Sc", 0.7117, 0.474, 0.761], ["O", 0.3642, 0.0279, 0.7044], ["O", 0.3514, 0.3398, 0.6734], ["O", 0.7913, 0.1465, 0.8416], ["Sc", 0.9401, 0.5014, 0.715], ["O", 0.3088, 0.8843, 0.9029], ["O", 0.4463, 0.9528, 0.8477], ["O", 0.2068, 0.0768, 0.9115], ["O", 0.3493, 0.8268, 0.6781], ["O", 0.71, 0.089, 0.7844], ["O", 0.3499, 0.1699, 0.6321], ["Sc", 0.1821, 0.6683, 0.6575], ["Zn", 0.51, 0.8378, 0.6485], ["Sc", 0.6376, 0.4009, 0.8297], ["O", 0.0317, 0.5143, 0.9601], ["Sc", 0.3419, 0.7841, 0.8184], ["O", 0.6453, 0.3237, 0.9598], ["Sc", 0.5194, 0.3485, 0.655], ["O", 0.816, 0.3051, 0.9088], ["O", 0.2003, 0.3484, 0.854], ["Sc", 0.4041, 0.083, 0.8758], ["Zn", 0.3781, 0.534, 0.9378], ["O", 0.3708, 0.3824, 0.9121], ["O", 0.9611, 0.3741, 0.7994], ["O", 0.8463, 0.1671, 0.6312], ["O", 0.8266, 0.1902, 0.9597], ["Sc", 0.5677, 0.1723, 0.7176], ["Sc", 0.3553, 0.0089, 0.6614], ["O", 0.3532, 0.6479, 0.9077], ["Sc", 0.0141, 0.8407, 0.6586], ["O", 0.6992, 0.8509, 0.7385], ["Sc", 0.8467, 0.0068, 0.657], ["O", 0.1888, 0.5134, 0.68], ["O", 0.4004, 0.7198, 0.7305], ["Zn", 0.0223, 0.351, 0.6579], ["O", 0.844, 0.8374, 0.6795], ["O", 0.8756, 0.6323, 0.7384], ["O", 0.0657, 0.239, 0.9094], ["O", 0.227, 0.9345, 0.751], ["O", 0.5486, 0.1999, 0.6756], ["O", 0.6861, 0.5102, 0.6738], ["Sc", 0.6822, 0.6754, 0.6569], ["O", 0.4521, 0.2254, 0.7418], ["Sc", 0.4829, 0.3316, 0.9391], ["Sc", 0.1245, 0.1487, 0.9425], ["Zn", 0.482, 0.5806, 0.7947], ["O", 0.1811, 0.8417, 0.6341], ["O", 0.477, 0.4375, 0.8197], ["O", 0.5161, 0.5142, 0.6314]]}, "structure_after_r2scan": {"lattice_angstrom": [[9.567, 5.524, 0.0], [-9.567, 5.524, 0.0], [0.0, 0.0, 47.34]], "sites_fractional": [["Ga", 0.0046, 0.4997, 0.5925], ["Ga", 0.171, 0.8333, 0.5942], ["Ga", 0.0032, 0.9993, 0.5926], ["Ga", 0.1696, 0.3344, 0.593], ["Ga", 0.3352, 0.6648, 0.5921], ["Ga", 0.3372, 0.1651, 0.5933], ["Ga", 0.503, 0.5005, 0.5921], ["Ga", 0.6709, 0.8338, 0.5919], ["Ga", 0.5027, 0.0, 0.593], ["Ga", 0.671, 0.333, 0.5913], ["Ga", 0.838, 0.6678, 0.5918], ["Ga", 0.8383, 0.1663, 0.5922], ["N", 0.1698, 0.6679, 0.5792], ["N", 0.3359, 0.9989, 0.5796], ["N", 0.1707, 0.1671, 0.5798], ["N", 0.336, 0.4993, 0.5788], ["N", 0.5026, 0.8333, 0.5794], ["N", 0.5026, 0.3326, 0.5792], ["N", 0.6704, 0.6667, 0.5788], ["N", 0.8377, 0.0, 0.5787], ["N", 0.6699, 0.1651, 0.579], ["N", 0.8379, 0.5008, 0.5788], ["N", 0.0057, 0.8342, 0.5793], ["N", 0.0035, 0.3334, 0.579], ["Ga", 0.167, 0.6673, 0.5381], ["Ga", 0.3334, 0.9996, 0.5383], ["Ga", 0.1673, 0.1669, 0.5383], ["Ga", 0.3334, 0.4998, 0.5378], ["Ga", 0.5002, 0.8335, 0.538], ["Ga", 0.4999, 0.3331, 0.538], ["Ga", 0.6671, 0.6667, 0.5377], ["Ga", 0.8341, 0.0001, 0.5378], ["Ga", 0.6669, 0.166, 0.5379], ["Ga", 0.8342, 0.5004, 0.5378], ["Ga", 0.0013, 0.8337, 0.5381], ["Ga", 0.0006, 0.3335, 0.5379], ["N", 0.0, 0.5, 0.5243], ["N", 0.1667, 0.8333, 0.5243], ["N", 0.0, 0.0, 0.5243], ["N", 0.1667, 0.3333, 0.5243], ["N", 0.3333, 0.6667, 0.5243], ["N", 0.3333, 0.1667, 0.5243], ["N", 0.5, 0.5, 0.5243], ["N", 0.6667, 0.8333, 0.5243], ["N", 0.5, 0.0, 0.5243], ["N", 0.6667, 0.3333, 0.5243], ["N", 0.8333, 0.6667, 0.5243], ["N", 0.8333, 0.1667, 0.5243], ["Ga", 0.0, 0.5, 0.483], ["Ga", 0.1667, 0.8333, 0.483], ["Ga", 0.0, 0.0, 0.483], ["Ga", 0.1667, 0.3333, 0.483], ["Ga", 0.3333, 0.6667, 0.483], ["Ga", 0.3333, 0.1667, 0.483], ["Ga", 0.5, 0.5, 0.483], ["Ga", 0.6667, 0.8333, 0.483], ["Ga", 0.5, 0.0, 0.483], ["Ga", 0.6667, 0.3333, 0.483], ["Ga", 0.8333, 0.6667, 0.483], ["Ga", 0.8333, 0.1667, 0.483], ["N", 0.1667, 0.6667, 0.4694], ["N", 0.3333, 1.0, 0.4694], ["N", 0.1667, 0.1667, 0.4694], ["N", 0.3333, 0.5, 0.4694], ["N", 0.5, 0.8333, 0.4694], ["N", 0.5, 0.3333, 0.4694], ["N", 0.6667, 0.6667, 0.4694], ["N", 0.8333, 1.0, 0.4694], ["N", 0.6667, 0.1667, 0.4694], ["N", 0.8333, 0.5, 0.4694], ["N", 0.0, 0.8333, 0.4694], ["N", 1.0, 0.3333, 0.4694], ["Ga", 0.1667, 0.6667, 0.4281], ["Ga", 0.3333, 1.0, 0.4281], ["Ga", 0.1667, 0.1667, 0.4281], ["Ga", 0.3333, 0.5, 0.4281], ["Ga", 0.5, 0.8333, 0.4281], ["Ga", 0.5, 0.3333, 0.4281], ["Ga", 0.6667, 0.6667, 0.4281], ["Ga", 0.8333, 1.0, 0.4281], ["Ga", 0.6667, 0.1667, 0.4281], ["Ga", 0.8333, 0.5, 0.4281], ["Ga", 0.0, 0.8333, 0.4281], ["Ga", 1.0, 0.3333, 0.4281], ["N", 0.0, 0.5, 0.4146], ["N", 0.1667, 0.8333, 0.4146], ["N", 0.0, 0.0, 0.4146], ["N", 0.1667, 0.3333, 0.4146], ["N", 0.3333, 0.6667, 0.4146], ["N", 0.3333, 0.1667, 0.4146], ["N", 0.5, 0.5, 0.4146], ["N", 0.6667, 0.8333, 0.4146], ["N", 0.5, 0.0, 0.4146], ["N", 0.6667, 0.3333, 0.4146], ["N", 0.8333, 0.6667, 0.4146], ["N", 0.8333, 0.1667, 0.4146], ["Ga", 0.0, 0.5, 0.3732], ["Ga", 0.1667, 0.8333, 0.3732], ["Ga", 0.0, 0.0, 0.3732], ["Ga", 0.1667, 0.3333, 0.3732], ["Ga", 0.3333, 0.6667, 0.3732], ["Ga", 0.3333, 0.1667, 0.3732], ["Ga", 0.5, 0.5, 0.3732], ["Ga", 0.6667, 0.8333, 0.3732], ["Ga", 0.5, 0.0, 0.3732], ["Ga", 0.6667, 0.3333, 0.3732], ["Ga", 0.8333, 0.6667, 0.3732], ["Ga", 0.8333, 0.1667, 0.3732], ["N", 0.1667, 0.6667, 0.3597], ["N", 0.3333, 1.0, 0.3597], ["N", 0.1667, 0.1667, 0.3597], ["N", 0.3333, 0.5, 0.3597], ["N", 0.5, 0.8333, 0.3597], ["N", 0.5, 0.3333, 0.3597], ["N", 0.6667, 0.6667, 0.3597], ["N", 0.8333, 1.0, 0.3597], ["N", 0.6667, 0.1667, 0.3597], ["N", 0.8333, 0.5, 0.3597], ["N", 0.0, 0.8333, 0.3597], ["N", 1.0, 0.3333, 0.3597], ["H", 0.3333, 1.0, 0.3382], ["H", 0.1667, 0.1667, 0.3382], ["H", 0.3333, 0.5, 0.3382], ["H", 0.5, 0.8333, 0.3382], ["H", 0.6667, 0.6667, 0.3382], ["H", 0.6667, 0.1667, 0.3382], ["H", 0.8333, 0.5, 0.3382], ["H", 0.0, 0.8333, 0.3382], ["H", 1.0, 0.3333, 0.3382], ["Ga", 0.0031, 0.5013, 0.9983], ["Ga", 0.1662, 0.8306, 0.9983], ["Ga", 0.996, 0.0005, 0.9998], ["Ga", 0.1628, 0.3355, 0.9995], ["Ga", 0.3287, 0.6635, 0.9993], ["Ga", 0.3278, 0.1664, 0.0008], ["Ga", 0.494, 0.4969, 0.9994], ["Ga", 0.6644, 0.8364, 0.0064], ["Ga", 0.4937, 0.0015, 0.9983], ["Ga", 0.6606, 0.3295, 0.998], ["Ga", 0.8335, 0.6664, 0.006], ["Ga", 0.8295, 0.1699, 0.998], ["N", 0.1651, 0.6671, 0.014], ["N", 0.3278, 0.9989, 0.0135], ["N", 0.1621, 0.1677, 0.014], ["N", 0.3315, 0.4996, 0.0139], ["N", 0.4962, 0.8341, 0.013], ["N", 0.4978, 0.3333, 0.0137], ["N", 0.6649, 0.6672, 0.0132], ["N", 0.83, 0.0032, 0.0138], ["N", 0.6622, 0.1656, 0.0131], ["N", 0.8308, 0.4975, 0.0122], ["N", 0.9999, 0.8337, 0.0133], ["N", 0.9955, 0.3329, 0.0135], ["Ga", 0.1662, 0.6666, 0.0544], ["Ga", 0.3327, 0.9999, 0.0543], ["Ga", 0.1669, 0.168, 0.0546], ["Ga", 0.3323, 0.4994, 0.0545], ["Ga", 0.4971, 0.8337, 0.0549], ["Ga", 0.4998, 0.3327, 0.0544], ["Ga", 0.6649, 0.6652, 0.0559], ["Ga", 0.8349, 0.0031, 0.0552], ["Ga", 0.6661, 0.1663, 0.0539], ["Ga", 0.8332, 0.497, 0.0546], ["Ga", 0.0027, 0.8353, 0.055], ["Ga", 0.9996, 0.3332, 0.0542], ["N", 0.0, 0.5, 0.0684], ["N", 0.1667, 0.8333, 0.0684], ["N", 0.0, 0.0, 0.0684], ["N", 0.1667, 0.3333, 0.0684], ["N", 0.3333, 0.6667, 0.0684], ["N", 0.3333, 0.1667, 0.0684], ["N", 0.5, 0.5, 0.0684], ["N", 0.6667, 0.8333, 0.0684], ["N", 0.5, 0.0, 0.0684], ["N", 0.6667, 0.3333, 0.0684], ["N", 0.8333, 0.6667, 0.0684], ["N", 0.8333, 0.1667, 0.0684], ["Ga", 0.0, 0.5, 0.1097], ["Ga", 0.1667, 0.8333, 0.1097], ["Ga", 0.0, 0.0, 0.1097], ["Ga", 0.1667, 0.3333, 0.1097], ["Ga", 0.3333, 0.6667, 0.1097], ["Ga", 0.3333, 0.1667, 0.1097], ["Ga", 0.5, 0.5, 0.1097], ["Ga", 0.6667, 0.8333, 0.1097], ["Ga", 0.5, 0.0, 0.1097], ["Ga", 0.6667, 0.3333, 0.1097], ["Ga", 0.8333, 0.6667, 0.1097], ["Ga", 0.8333, 0.1667, 0.1097], ["N", 0.1667, 0.6667, 0.1232], ["N", 0.3333, 1.0, 0.1232], ["N", 0.1667, 0.1667, 0.1232], ["N", 0.3333, 0.5, 0.1232], ["N", 0.5, 0.8333, 0.1232], ["N", 0.5, 0.3333, 0.1232], ["N", 0.6667, 0.6667, 0.1232], ["N", 0.8333, 1.0, 0.1232], ["N", 0.6667, 0.1667, 0.1232], ["N", 0.8333, 0.5, 0.1232], ["N", 0.0, 0.8333, 0.1232], ["N", 1.0, 0.3333, 0.1232], ["Ga", 0.1667, 0.6667, 0.1646], ["Ga", 0.3333, 1.0, 0.1646], ["Ga", 0.1667, 0.1667, 0.1646], ["Ga", 0.3333, 0.5, 0.1646], ["Ga", 0.5, 0.8333, 0.1646], ["Ga", 0.5, 0.3333, 0.1646], ["Ga", 0.6667, 0.6667, 0.1646], ["Ga", 0.8333, 1.0, 0.1646], ["Ga", 0.6667, 0.1667, 0.1646], ["Ga", 0.8333, 0.5, 0.1646], ["Ga", 0.0, 0.8333, 0.1646], ["Ga", 1.0, 0.3333, 0.1646], ["N", 0.0, 0.5, 0.1781], ["N", 0.1667, 0.8333, 0.1781], ["N", 0.0, 0.0, 0.1781], ["N", 0.1667, 0.3333, 0.1781], ["N", 0.3333, 0.6667, 0.1781], ["N", 0.3333, 0.1667, 0.1781], ["N", 0.5, 0.5, 0.1781], ["N", 0.6667, 0.8333, 0.1781], ["N", 0.5, 0.0, 0.1781], ["N", 0.6667, 0.3333, 0.1781], ["N", 0.8333, 0.6667, 0.1781], ["N", 0.8333, 0.1667, 0.1781], ["Ga", 0.0, 0.5, 0.2195], ["Ga", 0.1667, 0.8333, 0.2195], ["Ga", 0.0, 0.0, 0.2195], ["Ga", 0.1667, 0.3333, 0.2195], ["Ga", 0.3333, 0.6667, 0.2195], ["Ga", 0.3333, 0.1667, 0.2195], ["Ga", 0.5, 0.5, 0.2195], ["Ga", 0.6667, 0.8333, 0.2195], ["Ga", 0.5, 0.0, 0.2195], ["Ga", 0.6667, 0.3333, 0.2195], ["Ga", 0.8333, 0.6667, 0.2195], ["Ga", 0.8333, 0.1667, 0.2195], ["N", 0.1667, 0.6667, 0.233], ["N", 0.3333, 1.0, 0.233], ["N", 0.1667, 0.1667, 0.233], ["N", 0.3333, 0.5, 0.233], ["N", 0.5, 0.8333, 0.233], ["N", 0.5, 0.3333, 0.233], ["N", 0.6667, 0.6667, 0.233], ["N", 0.8333, 1.0, 0.233], ["N", 0.6667, 0.1667, 0.233], ["N", 0.8333, 0.5, 0.233], ["N", 0.0, 0.8333, 0.233], ["N", 1.0, 0.3333, 0.233], ["H", 0.3333, 1.0, 0.2545], ["H", 0.1667, 0.1667, 0.2545], ["H", 0.3333, 0.5, 0.2545], ["H", 0.5, 0.8333, 0.2545], ["H", 0.6667, 0.6667, 0.2545], ["H", 0.6667, 0.1667, 0.2545], ["H", 0.8333, 0.5, 0.2545], ["H", 0.0, 0.8333, 0.2545], ["H", 1.0, 0.3333, 0.2545], ["O", 0.781, 0.4529, 0.7976], ["O", 0.849, 0.3463, 0.6778], ["O", 0.5158, 0.6773, 0.6764], ["Sc", 0.5981, 0.061, 0.8205], ["O", 0.759, 0.3061, 0.7374], ["Sc", 0.0434, 0.0285, 0.7802], ["O", 0.0005, 0.9619, 0.7266], ["O", 0.8457, 0.6716, 0.6311], ["O", 0.1729, 0.8223, 0.9598], ["O", 0.2803, 0.6448, 0.8545], ["Sc", 0.3953, 0.0719, 0.7762], ["O", 0.0603, 0.5203, 0.9066], ["O", 0.9796, 0.9984, 0.9625], ["O", 0.3325, 0.1624, 0.8572], ["O", 0.6797, 0.3322, 0.6302], ["Sc", 0.8385, 0.7778, 0.7384], ["O", 0.6756, 0.9996, 0.6783], ["O", 0.1746, 0.3369, 0.6321], ["O", 0.5075, 0.0022, 0.6325], ["O", 0.266, 0.153, 0.7823], ["O", 0.5643, 0.5007, 0.7598], ["O", 0.5892, 0.0058, 0.8978], ["O", 0.0053, 0.997, 0.6319], ["Sc", 0.9501, 0.4925, 0.8223], ["O", 0.8111, 0.4927, 0.8523], ["O", 0.3279, 0.6552, 0.9615], ["O", 0.6769, 0.8355, 0.6308], ["Sc", 0.2973, 0.994, 0.9357], ["Sc", 0.8408, 0.5, 0.6537], ["Sc", 0.8595, 0.2309, 0.7668], ["Sc", 0.2285, 0.2202, 0.8869], ["Sc", 0.6886, 0.1692, 0.6542], ["O", 0.0157, 0.3485, 0.7302], ["Sc", 0.576, 0.827, 0.7074], ["O", 0.5409, 0.1948, 0.8036], ["Sc", 0.1779, 0.4746, 0.8781], ["O", 0.3336, 0.6585, 0.6312], ["O", 0.1526, 0.3359, 0.9608], ["Sc", 0.2024, 0.0363, 0.7193], ["Sc", 0.9798, 0.3404, 0.9351], ["O", 0.2221, 0.2265, 0.7252], ["Zn", 0.8913, 0.4601, 0.8845], ["O", 0.6172, 0.2006, 0.8557], ["O", 0.4763, 0.7197, 0.7993], ["Sc", 0.986, 0.2278, 0.8315], ["Sc", 0.1906, 0.67, 0.9356], ["Sc", 0.6378, 0.1517, 0.9367], ["Sc", 0.0224, 0.1671, 0.7209], ["Sc", 0.2241, 0.5133, 0.7341], ["O", 0.1142, 0.6662, 0.803], ["Sc", 0.4107, 0.7963, 0.8849], ["O", 0.5316, 0.9668, 0.7324], ["O", 0.0054, 0.1621, 0.6774], ["O", 0.4226, 0.9179, 0.7909], ["Sc", 0.7483, 0.1549, 0.8771], ["O", 0.3119, 0.1683, 0.9618], ["O", 0.952, 0.1196, 0.7608], ["Sc", 0.177, 0.173, 0.6548], ["O", 0.0646, 0.1091, 0.8174], ["O", 0.1265, 0.6305, 0.7352], ["O", 0.1652, 0.0018, 0.6762], ["Sc", 0.5628, 0.8699, 0.7688], ["O", 0.4753, 0.1666, 0.915], ["O", 0.4781, 0.0081, 0.9603], ["Sc", 0.3415, 0.502, 0.6582], ["O", 0.4986, 0.4965, 0.9613], ["O", 0.9415, 0.8173, 0.7751], ["O", 0.0106, 0.5021, 0.6314], ["Sc", 0.2816, 0.2419, 0.8247], ["Sc", 0.0531, 0.7168, 0.7668], ["Sc", 0.369, 0.3282, 0.7554], ["O", 0.0025, 0.6533, 0.6779], ["O", 0.2911, 0.4483, 0.7659], ["Sc", 0.3116, 0.8252, 0.7225], ["O", 0.9842, 0.3834, 0.8559], ["Sc", 0.6932, 0.427, 0.7602], ["O", 0.3599, 0.0155, 0.7058], ["O", 0.3452, 0.3346, 0.6736], ["O", 0.7859, 0.0912, 0.8411], ["Sc", 0.9335, 0.47, 0.7155], ["O", 0.298, 0.861, 0.9055], ["O", 0.4336, 0.9189, 0.8476], ["O", 0.1812, 0.059, 0.9127], ["O", 0.3408, 0.815, 0.6781], ["O", 0.6978, 0.0586, 0.7838], ["O", 0.3426, 0.1617, 0.6326], ["Sc", 0.1729, 0.6577, 0.6573], ["Zn", 0.5021, 0.8283, 0.6491], ["Sc", 0.6297, 0.3695, 0.8294], ["O", 0.0231, 0.5099, 0.9604], ["Sc", 0.3246, 0.7489, 0.8182], ["O", 0.6395, 0.3175, 0.9597], ["Sc", 0.5119, 0.3384, 0.6556], ["O", 0.8029, 0.2892, 0.9096], ["O", 0.1956, 0.3216, 0.8528], ["Sc", 0.4346, 0.0728, 0.8758], ["Zn", 0.3529, 0.5125, 0.9392], ["O", 0.3599, 0.3644, 0.9128], ["O", 0.9595, 0.3364, 0.8004], ["O", 0.842, 0.161, 0.6313], ["O", 0.8183, 0.1835, 0.9597], ["Sc", 0.5682, 0.1519, 0.7172], ["Sc", 0.3491, 0.9988, 0.6621], ["O", 0.3297, 0.618, 0.9076], ["Sc", 0.0043, 0.8285, 0.6579], ["O", 0.6877, 0.8255, 0.7398], ["Sc", 0.8393, 0.9966, 0.6565], ["O", 0.1826, 0.5033, 0.681], ["O", 0.3988, 0.7052, 0.731], ["Zn", 0.0147, 0.3376, 0.6585], ["O", 0.8346, 0.8282, 0.6768], ["O", 0.8655, 0.5945, 0.7398], ["O", 0.0689, 0.2506, 0.908], ["O", 0.2151, 0.9041, 0.7513], ["O", 0.5405, 0.188, 0.6756], ["O", 0.6783, 0.502, 0.6738], ["Sc", 0.674, 0.6658, 0.6559], ["O", 0.4865, 0.2254, 0.7457], ["Sc", 0.4774, 0.3255, 0.9396], ["Sc", 0.1204, 0.1523, 0.9418], ["Zn", 0.4769, 0.5536, 0.7917], ["O", 0.1757, 0.8325, 0.6339], ["O", 0.4736, 0.4104, 0.8171], ["O", 0.508, 0.5038, 0.6311]]}, "definitions": "The barrier for holes is the channel's valence edge less the insulator's, and that for electrons is the insulator's conduction edge less the channel's. By our own rule, the glass's valence edge passes over one filled level for every 20 anions, which in oxides usually puts it 0.2 to 0.7 eV under the highest, and with nitrogen can put it further. Its conduction edge passes over up to as many empty levels that are spread over fewer than ten atoms.", "run_times": ["r²SCAN and HSE06 on the channel's crystal (4 atoms): 11 s on 16 vCPUs (Intel Xeon).", "melt, quench and vibrations of the glass with PET-MAD, 6 runs (108 atoms): 1,256 to 1,383 s each on 4 vCPUs (Intel Xeon).", "r²SCAN relaxation of the glass in the DFT code, 6 runs (108 atoms): 131 to 794 s each on 16 vCPUs (AMD EPYC, Intel Xeon).", "levels of the glass in the DFT code, once with HSE06 and twice with dielectric-dependent PBE0, 6 runs (108 atoms): 281 to 437 s each on 16 vCPUs (AMD EPYC, Intel Xeon).", "melt and quench of the insulator on the channel with PET-MAD, 10 runs (292 atoms): 630 to 2,681 s each on 16 vCPUs (AMD EPYC, Intel Xeon).", "r²SCAN relaxation of the stack in the DFT code, 10 runs (382 atoms): 422 to 757 s each on 16 vCPUs (AMD EPYC, Intel Xeon)."]}